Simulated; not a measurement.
{"formula": "Ru2HfIn", "space_group": "P4/mmm", "property": "relaxed structure and formation energy", "method": {"name": "r²SCAN", "program": "dft", "known_error": "On alloys and other crystals with few anions or none in our tests, it missed measured formation enthalpies by 0.05 eV per atom and volumes by 1.5% on average. Its competing phases and elements may have used any of our builds. Put on one zero, their energies agreed within 0.13 meV per atom in nine of ten, but about one magnetic run in fifty ended in another state."}, "notes": ["A learned potential took the relaxation's first steps, and DFT finished it. No distortion of lower symmetry was looked for, except any that an order of spins or orbitals brings, so the crystal may be unstable against one.", "The values with spin–orbit coupling rest on a further run, with no atom moved. All the others leave it out.", "The hull is built from a list of measured and predicted phases of these elements, in the same method. Most of those were relaxed by a learned potential and then loosely by DFT, which in a few left the potential's cell as it was.", "In our tests the cohesive energies of 22 transition metals missed by 0.4 eV per atom on average, and a compound carries its elements' errors in proportion.", "The states at the Fermi level are averaged over about 0.1 eV.", "The formation energy is relative to hcp Ru, hcp Hf and tetragonal In."], "structure": {"cell": {"a": 4.489, "c": 3.271}, "sites": [["Ru", "2e", 0, 0.5, 0.5], ["Hf", "1a", 0, 0, 0], ["In", "1c", 0.5, 0.5, 0]], "relaxed_in": "r²SCAN", "before_relaxation": {"source": "a calculated one from the Alexandria database", "space_group": "P4/mmm", "cell": {"a": 4.507, "c": 3.304}, "sites": [["Ru", "2e", 0, 0.5, 0.5], ["Hf", "1a", 0, 0, 0], ["In", "1c", 0.5, 0.5, 0]]}}, "values": {"formation_energy_eV_per_atom": -0.498, "energy_above_hull_meV_per_atom": 32, "cohesive_energy_eV_per_atom": 5.84, "band_gap_eV": 0.0, "states_at_fermi_level_per_eV_per_atom": 0.5, "unenhanced_sommerfeld_coefficient_mJ_per_K2_per_mol_of_atoms": 1.18, "density_g_per_cm3": 12.48, "volume_Å3_per_atom": 16.47, "magnetic_order": "none", "formation_energy_with_spin_orbit_eV_per_atom": -0.502, "band_gap_with_spin_orbit_eV": 0.0, "states_at_fermi_level_with_spin_orbit_per_eV_per_atom": 0.51, "dimensions_of_bonding": 3, "is_polar": false, "nearest_neighbours_Å": {"Ru–Hf": 2.78, "Ru–In": 2.78}, "neighbours": {"Ru": "4 Hf at 2.78 Å, 4 In at 2.78 Å and 6 Ru (4 at 3.17 and 2 at 3.27 Å)", "Hf": "8 Ru at 2.78 Å, 4 In at 3.17 Å and 2 Hf at 3.27 Å", "In": "8 Ru at 2.78 Å, 4 Hf at 3.17 Å and 2 In at 3.27 Å"}, "lowest_mixture_of_other_formulas": [{"formula": "Hf3Ru4In", "space_group": "R-3m", "share_of_atoms": 0.667, "formation_energy_eV_per_atom": -0.714, "structure_is_from": "Alexandria"}, {"formula": "RuIn3", "space_group": "P4_2/mnm", "share_of_atoms": 0.222, "formation_energy_eV_per_atom": -0.243, "structure_is_from": "the Materials Project"}, {"formula": "Ru", "share_of_atoms": 0.111}], "energy_above_that_mixture_meV_per_atom": 32}, "notes_on_the_results": {"notes": ["Another structure of this formula, one built by analogy with a form of Ru₂HfAl, in space group Fm-3m, lies 9 meV per atom above the crystal.", "No lower state came from starting with parallel spins."]}, "run_times": {"relaxation_and_ground_state": ["The learned potential PET-MAD, first guess at the structure, which DFT may not use (4 atoms): 10 s on 4 vCPUs (AMD EPYC).", "r²SCAN single point, 4 runs (4 atoms): from 6 s (448 k-points, light settings) to 16 s (448 k-points, spin-polarised, light settings) on 4 vCPUs (Intel Xeon), summing to 39 s.", "r²SCAN relaxation (4 atoms, 512 k-points, 4 steps): 12 s on 4 vCPUs (Intel Xeon).", "r²SCAN relaxation (4 atoms, 3,146 k-points, 4 steps): 15 s on 16 vCPUs (Intel Xeon).", "r²SCAN single point with band energies (4 atoms, 648 k-points, bands at 312 k-points): 12 s on 4 vCPUs (Intel Xeon).", "r²SCAN single point with density of states (4 atoms, 2,662 k-points): 23 s on 4 vCPUs (Intel Xeon).", "r²SCAN+SOC single point with density of states (4 atoms, 2,662 k-points): 31 s on 16 vCPUs (Intel Xeon).", "Together these used 19 vCPU-minutes."]}}